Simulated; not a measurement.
{"material": "A free film of monoclinic (P2₁/c) HfO2 with (001) faces, 6 layers of cations thick, in a 2×1 cell, at its crystal's own lattice, bare, doped with 1 × (1 Be for Hf and 1 O vacancy) in the cell", "series": ["A free film of HfO2, 6 layers of cations thick, with 4 in each, at its crystal's own lattice, doped with 1 × (1 Be for Hf and 1 O vacancy) in the cell. What changes is the phase and its face.", "A free film of monoclinic (P2₁/c) HfO2 with (001) faces, 6 layers of cations thick, in a 2×1 cell, at its crystal's own lattice, bare, doped with 1 × (a dopant's neutral group) in the cell. What changes is the dopant.", "A free film of a compound in the phase monoclinic (P2₁/c) with (001) faces, 6 layers of cations thick, in a 2×1 cell, at its crystal's own lattice, bare, doped with 1 × (1 Be for the host's cation and 1 O vacancy) in the cell. What changes is the compound."], "method": "Plane-wave PAW DFT in VASP 6.6.1, with static nuclei and a 600 eV cutoff, on a neutral periodic film of Hf23BeO47 with 14 Å of vacuum and a dipole correction. It was cut from the crystal's r²SCAN+rVV10 structure (indexed on a cell of 5.087, 5.183 and 5.249 Å at 90.0°, 99.3° and 90.0°), with a face of 10.174 × 5.183 Å at 90.0°. Energies are on a 1×2 k-mesh that is shifted off Γ. Levels are on a 1×2 one with Γ, which can miss a band's edge, and so are HSE06's energies, as differences from r²SCAN+rVV10's. One-shot HSE06 is HSE06's energy and levels on r²SCAN+rVV10's orbitals, without self-consistency. There is no vibrational energy, substrate or electrode. The cell has 24 cation sites, 4 in each layer, so the dopants aren't dilute. At each depth the learned potential PET-MAD, with an electrostatic term of ours, searched their sites and surroundings, from the undoped film's r²SCAN+rVV10 structure. The dopants stay in the named layers of cations, or for an anion beside them, and anything that only balances their charge may lie about a layer further. The middle is only 2 layers under a face's, so it isn't the bulk. It is both central layers, which dopants may share, so the sign of the vacuum's step there can depend on which the search took. r²SCAN+rVV10 relaxed the lowest few, with every atom free and steps from PET-MAD, and the other functionals' values are single points on the lowest that keeps the phase, or failing that the lowest. For the solution energy the undoped film takes up 1 cation of wurtzite BeO and gives off 1 cation of monoclinic HfO2. By our own mark, a doped film keeps its phase if the bonds of the half of its cations that lie furthest from the dopants are, as vectors, within 0.16 Å of the undoped film's on average.", "known_errors": ["r²SCAN+rVV10's segregation energies, against 4 estimated from annealed surfaces (Y in ZrO2 and Al2O3, Ca in MgO and Mg in Al2O3): 143% off on average (our mark is 50%), and 3 are too large in size; 4 of 4 have the right sign. This missed our marks. Their trends across dopants, and the solution energies, are unchecked.", "The crystals' ionisation energies in HSE06, one-shot or self-consistent, against 9 from photoemission on oxides and GaN: 7% off on average (our mark is 10%), and 3 are too large in size; the changes between them are 71% off (mark 50%), and 24 of 27 go the right way. This missed our marks.", "A search with twice the effort, from another seed, found a lower form, by over 0.05 eV a cell, in 3 of 35 of the dopants' depths that keep their phase. The largest gain was 1.05 eV a cell, or 70% of their mean solution energy.", "In PBEsol, Quantum ESPRESSO's energies for each area differ from VASP's by 1.1% on average, in 82 of our bare films.", "On average over the 348 of our bare HfO2 films that had both, one-shot HSE06 differs from self-consistent HSE06 by 0.3% in the energy for each area, +0.05 eV (+0.6%) in the ionisation energy and +0.13 eV (+2.5%) in the gap.", "Another code, our DFT code, with its own PAW files, puts the polar, antipolar and tetragonal crystals' r²SCAN+rVV10 energies over the monoclinic's within 2.1 meV per cation of VASP's, and within 3.5%.", "A dopant's own empty level may be further off. One-shot gaps are wider than self-consistent ones by 10% in TiO2, 32% in CeO2, and within 5% of them in our other compounds that had both.", "A doped film often has several nearly tied forms, and which is lowest can change the vacuum's step by 1 eV, or as much as its whole size."], "doubts": ["Some of these results are doubtful; see the notes after them."], "thickness_at_the_crystal's_density_nm": 1.55, "segregation_energy_eV_per_Be": {"about": "The film's energy with the dopants there, over that with them in its middle.", "in the top layer": {"r²SCAN+rVV10": -2.622, "r²SCAN": -2.329, "PBEsol": -2.332, "LDA": -2.67, "one-shot HSE06": -2.055, "methods_agree_on_the_sign": "yes"}, "in the second layer": {"r²SCAN+rVV10": -1.14, "r²SCAN": -0.986, "PBEsol": -1.112, "LDA": -1.18, "one-shot HSE06": -0.889, "methods_agree_on_the_sign": "yes"}}, "about_the_edges": "Against the vacuum beside each face. The film's own edges are its last filled and first empty levels, wherever in the film they lie.", "the_undoped_film's_own_edges_eV": {"r²SCAN+rVV10": {"top": {"ionisation_energy": 7.4, "electron_affinity": 3.22}, "bottom": {"ionisation_energy": 7.4, "electron_affinity": 3.22}, "gap": 4.18}, "one-shot HSE06": {"top": {"ionisation_energy": 8.17, "electron_affinity": 2.78}, "bottom": {"ionisation_energy": 8.17, "electron_affinity": 2.78}, "gap": 5.39}}, "about_the_sites": "Coordinations are Hoppe's effective ones, with their weighted bond lengths, and charges are Bader's. A vacancy's place is the undoped film's O site that is left over when the others are paired with the doped film's anions. Those often move so that two or more sites share the vacancy, and another of them, a few Å away, could then as well have been given.", "with_the_dopants": {"in the top layer": {"search": "PET-MAD relaxed 582 starts, of which 0 left the phase, and r²SCAN+rVV10 relaxed 3. Of PET-MAD's starts, 10 came from the forms that like dopants or hosts take. The others ended +0.16 and +0.20 eV from this one.", "r²SCAN+rVV10_change_in_the_bonds_far_from_them_A": 0.01, "that_change_in_each_layer_from_the_top_A": [0.55, 0.14, 0.03, 0.01, 0.0, 0.0], "solution_energy_eV_per_Be": {"r²SCAN+rVV10": 0.466, "r²SCAN": 0.491, "PBEsol": 0.456, "LDA": 0.434, "one-shot HSE06": 0.544, "methods_agree_on_the_sign": "yes"}, "change_from_the_undoped_film_in_the_top's_vacuum_over_the_bottom's_eV": {"r²SCAN+rVV10": -0.2, "r²SCAN": -0.2, "PBEsol": -0.2, "LDA": -0.19}, "the_film's_own_edges_eV": {"r²SCAN+rVV10": {"top": {"ionisation_energy": 7.11, "electron_affinity": 3.02}, "bottom": {"ionisation_energy": 7.3, "electron_affinity": 3.22}, "gap": 4.08}, "one-shot HSE06": {"top": {"ionisation_energy": 7.88, "electron_affinity": 2.58}, "bottom": {"ionisation_energy": 8.07, "electron_affinity": 2.78}, "gap": 5.29}}, "r²SCAN+rVV10_sites": [{"what": "Be", "depth_under_the_top_layer_A": 0.12, "coordination": 2.7, "bond_A": 1.597, "bader_charge_e": 1.73}, {"what": "O vacancy", "depth_under_the_top_layer_A": -1.22, "distances_to_those_before_A": [2.99]}]}, "in the second layer": {"search": "PET-MAD relaxed 773 starts, of which 0 left the phase, and r²SCAN+rVV10 relaxed 4. Of PET-MAD's starts, 25 came from the forms that like dopants or hosts take. The others ended +0.44, +0.45 and +0.48 eV from this one.", "r²SCAN+rVV10_change_in_the_bonds_far_from_them_A": 0.07, "that_change_in_each_layer_from_the_top_A": [0.75, 0.73, 0.19, 0.09, 0.06, 0.04], "solution_energy_eV_per_Be": {"r²SCAN+rVV10": 1.949, "r²SCAN": 1.834, "PBEsol": 1.676, "LDA": 1.924, "one-shot HSE06": 1.709, "methods_agree_on_the_sign": "yes"}, "change_from_the_undoped_film_in_the_top's_vacuum_over_the_bottom's_eV": {"PBEsol": 0.43, "LDA": 0.43}, "the_film's_own_edges_eV": {"r²SCAN+rVV10": {"top": {"ionisation_energy": 7.91, "electron_affinity": 3.73}, "bottom": {"ionisation_energy": 7.42, "electron_affinity": 3.24}, "gap": 4.18}, "one-shot HSE06": {"top": {"ionisation_energy": 8.68, "electron_affinity": 3.28}, "bottom": {"ionisation_energy": 8.19, "electron_affinity": 2.79}, "gap": 5.4}}, "r²SCAN+rVV10_sites": [{"what": "Be", "depth_under_the_top_layer_A": 3.14, "coordination": 3.8, "bond_A": 1.691, "bader_charge_e": 1.75}, {"what": "O vacancy", "depth_under_the_top_layer_A": 1.43, "distances_to_those_before_A": [3.28]}]}, "in the middle": {"search": "PET-MAD relaxed 632 starts, of which 55 left the phase, and r²SCAN+rVV10 relaxed 3. Of PET-MAD's starts, 15 came from the forms that like dopants or hosts take. The others ended -0.08 (out of the phase) and +0.09 eV from this one.", "r²SCAN+rVV10_change_in_the_bonds_far_from_them_A": 0.05, "that_change_in_each_layer_from_the_top_A": [0.16, 0.38, 0.5, 0.08, 0.02, 0.01], "solution_energy_eV_per_Be": {"r²SCAN+rVV10": 3.089, "r²SCAN": 2.82, "PBEsol": 2.788, "LDA": 3.104, "one-shot HSE06": 2.599, "methods_agree_on_the_sign": "yes"}, "change_from_the_undoped_film_in_the_top's_vacuum_over_the_bottom's_eV": {"PBEsol": -0.89, "LDA": -0.88}, "the_film's_own_edges_eV": {"r²SCAN+rVV10": {"top": {"ionisation_energy": 6.43, "electron_affinity": 3.13}, "bottom": {"ionisation_energy": 7.4, "electron_affinity": 4.1}, "gap": 3.3}, "one-shot HSE06": {"top": {"ionisation_energy": 7.2, "electron_affinity": 2.69}, "bottom": {"ionisation_energy": 8.17, "electron_affinity": 3.66}, "gap": 4.51}}, "r²SCAN+rVV10_sites": [{"what": "Be", "depth_under_the_top_layer_A": 4.98, "coordination": 2.9, "bond_A": 1.546, "bader_charge_e": 1.73}, {"what": "O vacancy", "depth_under_the_top_layer_A": 4.16, "distances_to_those_before_A": [2.76]}]}}, "r²SCAN+rVV10_structure_with_the_dopants_in_the_top_layer": {"cell_A": [[10.174, 0.0, 0.0], [0.0, 5.183, 0.0], [0.0, 0.0, 29.2]], "fractional_positions": {"O": "0.1827 0.7447 0.7600; 0.4630 0.1690 0.7483; 0.9612 0.2454 0.7424; 0.4223 0.6695 0.7044; 0.9170 0.7716 0.7024; 0.2255 0.2665 0.6888; 0.7415 0.2101 0.6878; 0.6691 0.7055 0.6718; 0.1938 0.7768 0.6707; 0.4918 0.2729 0.6546; 0.0014 0.3459 0.6534; 0.9528 0.8287 0.6147; 0.4577 0.7966 0.6144; 0.7706 0.2545 0.5956; 0.2713 0.2474 0.5954; 0.7277 0.7402 0.5845; 0.2255 0.7357 0.5843; 0.5434 0.1669 0.5649; 0.0436 0.1768 0.5631; 0.4968 0.6698 0.5260; 0.9969 0.6741 0.5258; 0.3143 0.2367 0.5052; 0.8141 0.2405 0.5049; 0.7674 0.7510 0.4952; 0.2686 0.7499 0.4948; 0.5847 0.3127 0.4749; 0.0857 0.3192 0.4736; 0.0383 0.8180 0.4364; 0.5393 0.8138 0.4361; 0.3551 0.2529 0.4158; 0.8547 0.2532 0.4158; 0.8100 0.7408 0.4043; 0.3100 0.7409 0.4042; 0.6249 0.1770 0.3855; 0.1260 0.1750 0.3850; 0.0807 0.6728 0.3453; 0.5812 0.6742 0.3451; 0.8887 0.2279 0.3280; 0.3888 0.2277 0.3279; 0.8536 0.7418 0.3105; 0.3537 0.7415 0.3105; 0.6556 0.2917 0.2970; 0.1559 0.2926 0.2968; 0.1238 0.7988 0.2517; 0.6241 0.7982 0.2515; 0.8972 0.2862 0.2401; 0.3975 0.2860 0.2400", "Hf": "0.3065 0.9578 0.7259; 0.0670 0.5245 0.7185; 0.5697 0.4069 0.7109; 0.8339 0.5513 0.6429; 0.3320 0.5361 0.6410; 0.1121 0.0560 0.6281; 0.6249 0.0108 0.6277; 0.3785 0.9483 0.5523; 0.8799 0.9551 0.5513; 0.6602 0.4472 0.5385; 0.1619 0.4551 0.5372; 0.4217 0.5355 0.4623; 0.9205 0.5376 0.4622; 0.7034 0.0372 0.4482; 0.2036 0.0383 0.4482; 0.9650 0.9503 0.3720; 0.4648 0.9498 0.3720; 0.7441 0.4512 0.3589; 0.2444 0.4515 0.3588; 0.0085 0.5285 0.2795; 0.5087 0.5285 0.2794; 0.7769 0.0401 0.2712; 0.2770 0.0403 0.2712", "Be": "0.8769 0.0652 0.7129"}}, "notes_on_the_results": {"doubts": ["The film with the dopants in the middle is only metastable. Another, in which the bonds far from them change by 0.17 Å, lies 0.08 eV a cell lower in r²SCAN+rVV10. No barrier towards the lower film was calculated, so this one may only rest on a shoulder on the way there.", "With the dopants in the middle, a lower form only narrowly fails our mark for keeping the phase, so the values that count from there shouldn't be compared with like films'.", "The undoped film may have such a lower form too, whether or not its own record has found one, so this doesn't show that the dopants cause it."]}, "run_times": ["a crystal's r²SCAN+rVV10 relaxation in VASP, with steps from PET-MAD (12 atoms): 473 s on 16 vCPUs (AMD EPYC).", "a search of the faces with the learned potential PET-MAD, 4 runs (36 to 72 atoms): 132 to 349 s each on 16 vCPUs (AMD EPYC, Intel Xeon).", "a film's r²SCAN+rVV10 relaxation in VASP, with steps from PET-MAD, 14 runs (36 to 72 atoms): 607 to 1,335 s each on 16 vCPUs (AMD EPYC, Intel Xeon).", "a search of the dopants' sites with the learned potential PET-MAD, 12 runs (71 atoms): 240 to 1,204 s each on 32 vCPUs (AMD EPYC, Intel Xeon).", "a search of the dopants' sites with the learned potential PET-MAD, 12 runs (71 atoms): 15 to 184 s each on 8 vCPUs (AMD EPYC, Intel Xeon).", "a film's single points in VASP, in r²SCAN+rVV10, r²SCAN, PBEsol and the LDA, with Bader's charges by critic2, 4 runs (71 to 72 atoms): 1,451 to 2,031 s each on 16 vCPUs (AMD EPYC, Intel Xeon).", "a film's one-shot HSE06 single point in VASP, after one in r²SCAN+rVV10, 4 runs (71 to 72 atoms): 907 to 1,117 s each on 16 vCPUs (AMD EPYC, Intel Xeon).", "a crystal's single points in VASP, in r²SCAN+rVV10, r²SCAN, PBEsol and the LDA, with Bader's charges by critic2, 2 runs (4 to 24 atoms): 53 to 471 s each on 8 vCPUs (AMD EPYC).", "a crystal's one-shot HSE06 single point in VASP, after one in r²SCAN+rVV10 (24 atoms): 163 s on 16 vCPUs (AMD EPYC).", "a crystal's r²SCAN+rVV10 relaxation in VASP, with steps from PET-MAD (4 atoms): 88 s on 8 vCPUs (AMD EPYC).", "a crystal's one-shot HSE06 single point in VASP, after one in r²SCAN+rVV10, 2 runs (4 to 12 atoms): 38 to 135 s each on 8 vCPUs (AMD EPYC).", "a crystal's single points in VASP, in r²SCAN+rVV10, r²SCAN, PBEsol and the LDA, with Bader's charges by critic2 (12 atoms): 176 s on 16 vCPUs (AMD EPYC)."]}